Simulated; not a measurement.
{"formula": "Ba2Mg4In3Ga", "space_group": "P-4m2", "property": "relaxed structure and formation energy", "method": {"name": "r²SCAN", "program": "dft", "known_error": "On alloys and other crystals with few anions or none in our tests, it missed measured formation enthalpies by 0.05 eV per atom and volumes by 1.5% on average. Its competing phases and elements may have used any of our builds. Put on one zero, their energies agreed within 0.13 meV per atom in nine of ten, but about one magnetic run in fifty ended in another state."}, "notes": ["A learned potential took the relaxation's first steps, and DFT finished it. No distortion of lower symmetry was looked for, except any that an order of spins or orbitals brings, so the crystal may be unstable against one.", "The hull is built from a list of measured and predicted phases of these elements, in the same method. Most of those were relaxed by a learned potential and then loosely by DFT, which in a few left the potential's cell as it was.", "The states at the Fermi level are averaged over about 0.1 eV.", "A label such as Mg1 counts that element's sites, in the structure's order.", "Our list of phases has no other structure of this formula, so none was compared."], "values": {"formation_energy_eV_per_atom": -0.346, "energy_above_hull_meV_per_atom": 67, "cohesive_energy_eV_per_atom": 2.44, "band_gap_eV": 0.0, "states_at_fermi_level_per_eV_per_atom": 0.57, "unenhanced_sommerfeld_coefficient_mJ_per_K2_per_mol_of_atoms": 1.34, "density_g_per_cm3": 4.49, "volume_Å3_per_atom": 29.1, "magnetic_order": "none", "dimensions_of_bonding": 3, "is_polar": false, "nearest_neighbours_Å": {"Mg–Ga": 2.88, "Mg–In": 2.88, "Ba–Mg": 3.74}, "neighbours": {"Ba": "8 Mg (4 at 3.74 and 4 at 3.97 Å), 6 In (4 at 3.74 and 2 at 3.86 Å) and 2 Ga at 3.86 Å", "Mg1 and Mg2": "4 In at 2.96 Å, 4 Mg at 3.45 Å and 4 Ba at 3.97 Å [distorted cuboctahedron]", "Mg3": "3 In (2 at 2.88 and 1 at 2.91 Å), 2 Ga at 2.88 Å and 4 Ba at 3.74 Å", "In1": "4 Mg at 2.88 Å, 4 Ga at 3.45 Å and 4 Ba at 3.86 Å [distorted cuboctahedron]", "In2": "5 Mg (1 at 2.91 and 4 at 2.96 Å) and 4 Ba at 3.74 Å", "Ga": "4 Mg at 2.88 Å, 4 In at 3.45 Å and 4 Ba at 3.86 Å [distorted cuboctahedron]"}, "lowest_mixture_of_other_formulas": [{"formula": "BaMg2In2", "space_group": "I4/mmm", "share_of_atoms": 0.75, "formation_energy_eV_per_atom": -0.421, "structure_is_from": "the Materials Project"}, {"formula": "BaMg2Ga2", "space_group": "I4/mmm", "share_of_atoms": 0.25, "formation_energy_eV_per_atom": -0.389, "structure_is_from": "OQMD"}], "energy_above_that_mixture_meV_per_atom": 67}, "structure": {"cell": {"a": 4.872, "c": 12.26}, "sites": [["Ba", "2g", 0, 0.5, 0.2561], ["Mg", "1a", 0, 0, 0], ["Mg", "1b", 0.5, 0.5, 0], ["Mg", "2g", 0, 0.5, 0.6258], ["In", "1c", 0.5, 0.5, 0.5], ["In", "2g", 0, 0.5, 0.8632], ["Ga", "1d", 0, 0, 0.5]], "relaxed_in": "r²SCAN", "before_relaxation": {"source": "a calculated one from the Alexandria database", "space_group": "P-4m2", "cell": {"a": 4.892, "c": 12.334}, "sites": [["Ba", "2g", 0, 0.5, 0.2555], ["Mg", "1a", 0, 0, 0], ["Mg", "1b", 0.5, 0.5, 0], ["Mg", "2g", 0, 0.5, 0.6273], ["In", "1c", 0.5, 0.5, 0.5], ["In", "2g", 0, 0.5, 0.8636], ["Ga", "1d", 0, 0, 0.5]]}}, "notes_on_the_results": {"notes": ["The formation energy is relative to bcc Ba, hcp Mg, tetragonal In and α-Ga.", "No moments survive from a start with parallel spins."]}, "run_times": {"relaxation_and_ground_state": ["The learned potential PET-MAD, first guess at the structure, which DFT may not use (10 atoms): 15 s on 4 vCPUs (Intel Xeon).", "r²SCAN single point, 4 runs (10 atoms): from 11 s (100 k-points, light settings) to 26 s (294 k-points) on 4 vCPUs (Intel Xeon), summing to 81 s.", "r²SCAN relaxation, 2 runs (10 atoms, 6 steps): 15 s (128 k-points) and 19 s (294 k-points) on 16 vCPUs (AMD EPYC).", "r²SCAN single point with band energies (10 atoms, 144 k-points, bands at 102 k-points): 14 s on 16 vCPUs (AMD EPYC).", "Together these used 19 vCPU-minutes."]}}